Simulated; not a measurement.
{"formula": "Cu2CdSiS4", "space_group": "Pmn2_1", "property": "point defect", "of": {"defect": "N on S's site", "site": ["S", "2a", 0, 0.7086, 0.3361]}, "method": {"name": "r²SCAN supercell at one k-point, searched from several starting structures in PBEsol, corrected for its size, and set against HSE06's band edges", "program": "VASP 6.6.1, with our DFT code for the band edges and the permittivity, and pydefect 0.10.1 for the correction", "known_error": "Twenty-four acceptors' levels were 0.26 eV from measured ones on average, and mostly too deep, and localised holes were up to 0.8 eV too deep; formation energies were 0.5 eV off for Schottky and Frenkel pairs, nearly all in halides, and a like calculation of neutral oxygen vacancies was 0.8 eV off."}, "notes": ["N₂ is taken as no richer than at 1000 K and 1 bar, and all else is at 0 K.", "Only the nearest neighbours are listed, so longer bonds may be left out.", "The remaining notes are on the crystal's structure and ground state.", "r²SCAN puts Cu's and Ag's filled d levels too high, so such a compound's gap is typically 0.6 to 1.1 eV too narrow, and can close."], "caution": "Some of these results are doubtful; see the notes after them.", "structure": {"cell": {"a": 7.611, "b": 6.44, "c": 6.239}, "sites": [["Cu", "4b", 0.2484, 0.1752, 0], ["Cd", "2a", 0, 0.3468, 0.4969], ["Si", "2a", 0, 0.6809, 0.9934], ["S", "2a", 0, 0.359, 0.9042], ["S", "2a", 0, 0.7086, 0.3361], ["S", "4b", 0.2238, 0.8405, 0.8653]], "relaxed_in": "r²SCAN", "starting_structure": "a calculated one from the Materials Project"}, "values": {"host_band_gap_eV": 2.33, "stable_charges": [0, -1], "further_charges_may_be_stable": true, "transition_levels": [{"charges": "0/-1", "above_valence_band_eV": 0.65, "below_conduction_band_eV": 1.68, "kind": "hole localised at the defect"}], "formation_energy_with_fermi_level_at_valence_band_top_eV": {"0": 2.58, "-1": 3.23}, "formation_energy_with_fermi_level_in_mid_gap_eV": 2.06, "growth_for_these_energies": {"favours_the_defect": "most", "chemical_potentials_from_elements_at_0_K_eV": {"N": -1.36, "S": -0.78}, "in_equilibrium_with": ["elemental Cu", "solid CdS from the Materials Project", "solid Si₃N₄ from the Materials Project", "solid Cu₃SiS₄ from Alexandria"]}, "unpaired_electrons": {"0": 1, "-1": 0}, "capture_of_a_carrier": {"charge_before": 0, "captures": "electron", "zero_phonon_line_eV": 1.68, "relaxation_energy_eV": 0.18, "mean_phonon_energy_meV": 49, "huang_rhys_factor": null, "classical_barrier_to_nonradiative_capture_eV": 3.06, "emission_peak_if_radiative_eV": 1.5, "emission_width_at_300_K_eV": 0.26}}, "ground_state": {"method": "r²SCAN", "program": "our DFT code", "energy_above_hull_meV_per_atom": 0, "magnetic_order": "none"}, "notes_on_the_results": {"notes": ["Charges from +1 to −1 were calculated, in a supercell of 64 atoms whose images lie 11.8 Å apart. There, at one mean-value k-point, away from Γ, VASP relaxed ten defect structures with PBEsol, and then, with r²SCAN, the best at each charge that the defect held. A relaxation stops, often at its first step in the second functional, once it is predicted to gain under 4 meV more in the first or 8 meV in the second, and that gain is counted. One that runs out of steps may have up to 50 meV left. The size correction (after Kumagai and Oba) uses a static permittivity of 8.5 to 9.7 by axis. Of three sites it is on the one that is lowest at a charge of −1, by 0.01 and 0.03 eV in PBEsol. Its other charges were started only there, and on another site its levels may differ.", "Aligned by the mean electrostatic potential, HSE06's valence-band top lies 0.75 eV below r²SCAN's, and its conduction-band bottom 0.14 eV above r²SCAN's, whose gap is 1.45 eV with the supercell's settings. Unless it is said below, a deep level stays put while those edges move, so its depth changes by that edge's shift.", "At the level (0/−1) the hole is localised on and around one Cu (one with 1 N and 3 S neighbours). Its energy is taken from the orbital that it empties, in the distorted cell with that orbital filled, since r²SCAN would spread it out, and moves with the valence-band top from r²SCAN to HSE06. It isn't known whether the defect can turn positive, since no starting structure put a second hole into the first one's distortion.", "At a charge of −1, it has 1 Si at 1.67 Å, 2 Cu at 1.95 to 1.99 Å and 1 Cd at 2.21 Å, where S had 1 Si at 2.15 Å, 2 Cu at 2.30 Å and 1 Cd at 2.54 Å. At a charge of 0 the defect has the localised hole. 35% of its orbital is on one Cu, with 32% on another Cu and 8% on one N nearby. The first Cu's bond to N, of 1.99 Å, shortens by 0.05 Å, and its 3 bonds to S, of 2.35 to 2.45 Å, lengthen by between 0.00 and 0.16 Å.", "At a charge of 0 the defect can capture an electron from the conduction-band bottom, which frees 1.68 eV. The atoms then move, by 2.9 amu^½ Å in mass-weighted distance, and give 0.18 eV to phonons, so the emission peaks at 1.50 eV. Of that relaxation, 0.07 eV is the correction for the cell's size, mostly for the ions' polarisation beyond it. The motion and its forces are only those within the cell. By the forces that set off that motion, the phonons' mean energy is 49 meV, and so the Huang–Rhys factor is 3.7. That makes the band 0.22 eV wide at half its height in the cold, and 0.26 eV at 300 K. The two states' parabolas cross 3.1 eV up, which is the classical barrier to capture without light. Any error in HSE06's gap passes into these energies. Stiff modes rule the phonons' mean energy, and far softer ones the atoms' motion, so that Huang–Rhys factor can't be trusted. In our tests in GaN, this method's emission peaks were 0.15 to 0.9 eV too low.", "With the Fermi level at the valence-band top, the formation energy is 4.12 eV at a charge of +1. By these runs that charge is never stable, and in a larger cell the defect may not keep it."]}, "run_times": {"this_property": ["Our DFT code, r²SCAN single point (16 atoms, 36 k-points): 34 s on 4 vCPUs (Intel Xeon).", "Our DFT code, HSE06 single point with band energies (16 atoms, 54 k-points, bands at 1 k-point): 2.4 min on 16 vCPUs (Intel Xeon).", "Our DFT code, r²SCAN single point with band energies (16 atoms, 64 k-points, bands at 4 k-points): 17 s on 4 vCPUs (AMD EPYC).", "Our DFT code, r²SCAN DFPT Γ-point phonons, permittivity and Born charges with their ground state (16 atoms, 72 k-points, 72-point k-mesh for the density and further k-points of its own for the field's response): 86 s on 16 vCPUs (AMD EPYC).", "pydefect, finite-size charge corrections, 14 runs: 2 to 3 s each on 4 vCPUs, summing to 33 s.", "Its runs, timed or not, include those on the perfect crystal, and any on an element, but not those behind its hull of competing phases."]}}